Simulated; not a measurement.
{"material": "amorphous Ho₀.₆Dy₀.₄O₁.₅ on GaN", "family": "amorphous insulators on GaN and silicon carbide", "design": {"channel": "GaN", "host": "Ho", "guest": "Dy", "share": 0.4, "nitrogen": 0}, "what": "one periodic stack of partly crystallised Ho₀.₆Dy₀.₄O₁.₅ and GaN(0001), with two interfaces", "formula": "Dy16Ga120Ho24H18N120O69", "method": "Quenched from the melt with the learned potential PET-MAD, and partly relaxed in r²SCAN (our DFT code) with the channel's inner planes held. The barriers use this stack's line-up, HSE06 edges for the channel, and dielectric-dependent PBE0 edges for the vibrating glass. The channel is two mirrored halves, whose backs are capped with hydrogen and face each other across a gap.", "check_against_measurements": {"summary": "Barriers for holes were compared with 18 photoemission values from three groups, mostly of simple oxides on GaN. A change of insulator within one group's values was 0.63 eV off, against 1.03 eV for predicting no change, but among the metal oxides alone it was hardly better than predicting no change. Barriers for electrons failed the same check (1.6 eV off, no better than no change), and oxynitrides, the interface's own dipole and the other properties are unchecked.", "properties": {"barrier for holes": {"bar": "missed, with an error in a change of 0.63 eV, where 0.5 was allowed and predicting no change gives 1.03", "least_change_taken_as_resolved": "0.65 eV"}}, "failed": {"barrier for electrons": "an error in a change of 1.63 eV, against a bar of 0.50 and 1.60 for predicting no change"}}, "known_limit": "Against 12 measured cases on GaN and SiC, ten of this method's conduction edges were within about 0.8 eV, as often high as low. MgO's was about 3 eV too low, and that of an oxide of Al and Ti 1.5 eV too high. So a change in the barrier for electrons between insulators was no better than predicting none. Where our DFT code holds a lanthanide's 4f shell in the core, it uses pslibrary's PAW files with an added f projector. That projector was set by agreement with VASP, so a repeat in VASP isn't wholly independent.", "caveats": ["The learned potential treated Dy as Y. DFT has Dy with its 4f shell in the core, so the edges leave out any 4f levels.", "The learned potential treated Ho as Y. DFT has Ho with its 4f shell in the core, so the edges leave out any 4f levels.", "By our own rule, a cell is partly crystallised if its cations' strongest Bragg peak is over half a perfect crystal's. Glassy ones have 0.15 to 0.4 of it, and some lie between.", "The hybrid's gaps of these glasses can miss those of real films by about 2 eV either way. Silica's is 9.9 eV against a measured 8.9 (Afanas'ev and Stesmans, 2000), and MgO's barriers on GaN are 2.3 eV for holes and 0.1 for electrons, against a measured 1.2 and 2.8 (Supardan and colleagues, 2019)."], "quench_ps": 13.8, "partly_crystallised": true, "strongest_bragg_peak_of_the_cations": 0.536, "barriers_ev": {"electrons": 0.94, "holes": 1.27}, "r2scan_gap_at_one_k_point_ev": 2.375, "largest_force_left_ev_angstrom": 0.061, "structure_from_learned_potential": {"lattice_angstrom": [[9.567, 5.524, 0.0], [-9.567, 5.524, 0.0], [0.0, 0.0, 46.128]], "sites_fractional": [["Ga", 0.9952, 0.496, 0.6054], ["Ga", 0.1736, 0.8323, 0.6083], ["Ga", 0.9972, 0.0107, 0.6086], ["Ga", 0.1686, 0.3399, 0.6085], ["Ga", 0.3337, 0.6703, 0.6106], ["Ga", 0.3238, 0.1577, 0.6081], ["Ga", 0.4973, 0.4944, 0.608], ["Ga", 0.6638, 0.8198, 0.6088], ["Ga", 0.5115, 0.0043, 0.6096], ["Ga", 0.6574, 0.3366, 0.6075], ["Ga", 0.8465, 0.6758, 0.6081], ["Ga", 0.8366, 0.1681, 0.6083], ["N", 0.1662, 0.664, 0.5943], ["N", 0.3405, 0.9983, 0.5949], ["N", 0.1651, 0.1714, 0.594], ["N", 0.3368, 0.5063, 0.5948], ["N", 0.5025, 0.8329, 0.5954], ["N", 0.489, 0.3263, 0.5935], ["N", 0.6695, 0.6592, 0.5943], ["N", 0.8253, 0.9955, 0.5946], ["N", 0.6714, 0.174, 0.595], ["N", 0.8288, 0.5016, 0.5936], ["N", 0.0106, 0.846, 0.5949], ["N", 1.0, 0.3313, 0.5932], ["Ga", 0.1675, 0.6667, 0.552], ["Ga", 0.3347, 0.9998, 0.5524], ["Ga", 0.1666, 0.1676, 0.552], ["Ga", 0.3339, 0.5014, 0.5524], ["Ga", 0.5001, 0.8332, 0.5528], ["Ga", 0.4984, 0.3325, 0.5516], ["Ga", 0.6671, 0.6656, 0.5521], ["Ga", 0.832, 0.9991, 0.5522], ["Ga", 0.6673, 0.1676, 0.5524], ["Ga", 0.8322, 0.5004, 0.5516], ["Ga", 0.0019, 0.8356, 0.5523], ["Ga", 0.0001, 0.3324, 0.5515], ["N", 0.0, 0.5, 0.5381], ["N", 0.1667, 0.8333, 0.5381], ["N", 0.0, 0.0, 0.5381], ["N", 0.1667, 0.3333, 0.5381], ["N", 0.3333, 0.6667, 0.5381], ["N", 0.3333, 0.1667, 0.5381], ["N", 0.5, 0.5, 0.5381], ["N", 0.6667, 0.8333, 0.5381], ["N", 0.5, 0.0, 0.5381], ["N", 0.6667, 0.3333, 0.5381], ["N", 0.8333, 0.6667, 0.5381], ["N", 0.8333, 0.1667, 0.5381], ["Ga", 0.0, 0.5, 0.4956], ["Ga", 0.1667, 0.8333, 0.4956], ["Ga", 0.0, 0.0, 0.4956], ["Ga", 0.1667, 0.3333, 0.4956], ["Ga", 0.3333, 0.6667, 0.4956], ["Ga", 0.3333, 0.1667, 0.4956], ["Ga", 0.5, 0.5, 0.4956], ["Ga", 0.6667, 0.8333, 0.4956], ["Ga", 0.5, 0.0, 0.4956], ["Ga", 0.6667, 0.3333, 0.4956], ["Ga", 0.8333, 0.6667, 0.4956], ["Ga", 0.8333, 0.1667, 0.4956], ["N", 0.1667, 0.6667, 0.4818], ["N", 0.3333, 1.0, 0.4818], ["N", 0.1667, 0.1667, 0.4818], ["N", 0.3333, 0.5, 0.4818], ["N", 0.5, 0.8333, 0.4818], ["N", 0.5, 0.3333, 0.4818], ["N", 0.6667, 0.6667, 0.4818], ["N", 0.8333, 1.0, 0.4818], ["N", 0.6667, 0.1667, 0.4818], ["N", 0.8333, 0.5, 0.4818], ["N", 0.0, 0.8333, 0.4818], ["N", 1.0, 0.3333, 0.4818], ["Ga", 0.1667, 0.6667, 0.4393], ["Ga", 0.3333, 1.0, 0.4393], ["Ga", 0.1667, 0.1667, 0.4393], ["Ga", 0.3333, 0.5, 0.4393], ["Ga", 0.5, 0.8333, 0.4393], ["Ga", 0.5, 0.3333, 0.4393], ["Ga", 0.6667, 0.6667, 0.4393], ["Ga", 0.8333, 1.0, 0.4393], ["Ga", 0.6667, 0.1667, 0.4393], ["Ga", 0.8333, 0.5, 0.4393], ["Ga", 0.0, 0.8333, 0.4393], ["Ga", 1.0, 0.3333, 0.4393], ["N", 0.0, 0.5, 0.4255], ["N", 0.1667, 0.8333, 0.4255], ["N", 0.0, 0.0, 0.4255], ["N", 0.1667, 0.3333, 0.4255], ["N", 0.3333, 0.6667, 0.4255], ["N", 0.3333, 0.1667, 0.4255], ["N", 0.5, 0.5, 0.4255], ["N", 0.6667, 0.8333, 0.4255], ["N", 0.5, 0.0, 0.4255], ["N", 0.6667, 0.3333, 0.4255], ["N", 0.8333, 0.6667, 0.4255], ["N", 0.8333, 0.1667, 0.4255], ["Ga", 0.0, 0.5, 0.383], ["Ga", 0.1667, 0.8333, 0.383], ["Ga", 0.0, 0.0, 0.383], ["Ga", 0.1667, 0.3333, 0.383], ["Ga", 0.3333, 0.6667, 0.383], ["Ga", 0.3333, 0.1667, 0.383], ["Ga", 0.5, 0.5, 0.383], ["Ga", 0.6667, 0.8333, 0.383], ["Ga", 0.5, 0.0, 0.383], ["Ga", 0.6667, 0.3333, 0.383], ["Ga", 0.8333, 0.6667, 0.383], ["Ga", 0.8333, 0.1667, 0.383], ["N", 0.1667, 0.6667, 0.3692], ["N", 0.3333, 1.0, 0.3692], ["N", 0.1667, 0.1667, 0.3692], ["N", 0.3333, 0.5, 0.3692], ["N", 0.5, 0.8333, 0.3692], ["N", 0.5, 0.3333, 0.3692], ["N", 0.6667, 0.6667, 0.3692], ["N", 0.8333, 1.0, 0.3692], ["N", 0.6667, 0.1667, 0.3692], ["N", 0.8333, 0.5, 0.3692], ["N", 0.0, 0.8333, 0.3692], ["N", 1.0, 0.3333, 0.3692], ["H", 0.3333, 1.0, 0.3471], ["H", 0.1667, 0.1667, 0.3471], ["H", 0.3333, 0.5, 0.3471], ["H", 0.5, 0.8333, 0.3471], ["H", 0.6667, 0.6667, 0.3471], ["H", 0.6667, 0.1667, 0.3471], ["H", 0.8333, 0.5, 0.3471], ["H", 0.0, 0.8333, 0.3471], ["H", 1.0, 0.3333, 0.3471], ["Ga", 0.9953, 0.5019, 0.9991], ["Ga", 0.1701, 0.8329, 0.9968], ["Ga", 0.0011, 0.0023, 0.9967], ["Ga", 0.1574, 0.332, 0.0001], ["Ga", 0.3401, 0.6601, 0.9974], ["Ga", 0.3325, 0.1691, 0.0009], ["Ga", 0.4949, 0.4899, 0.9999], ["Ga", 0.6701, 0.8348, 0.0011], ["Ga", 0.4924, 0.9899, 0.0026], ["Ga", 0.6626, 0.3226, 0.0006], ["Ga", 0.8294, 0.6631, 0.0079], ["Ga", 0.8318, 0.1616, 0.9987], ["N", 0.1706, 0.6659, 0.0112], ["N", 0.327, 0.998, 0.0142], ["N", 0.1622, 0.1662, 0.0136], ["N", 0.3309, 0.4932, 0.0138], ["N", 0.4999, 0.825, 0.0148], ["N", 0.5013, 0.3307, 0.015], ["N", 0.661, 0.6608, 0.0143], ["N", 0.8383, 0.0009, 0.014], ["N", 0.6644, 0.157, 0.0144], ["N", 0.8272, 0.4949, 0.015], ["N", 0.0002, 0.832, 0.0118], ["N", 0.9905, 0.3332, 0.014], ["Ga", 0.1681, 0.6669, 0.0549], ["Ga", 0.3323, 0.9999, 0.0563], ["Ga", 0.1658, 0.1669, 0.0558], ["Ga", 0.3328, 0.4994, 0.0559], ["Ga", 0.4995, 0.8315, 0.0566], ["Ga", 0.5003, 0.3331, 0.0566], ["Ga", 0.6638, 0.6657, 0.0572], ["Ga", 0.8349, 0.0012, 0.056], ["Ga", 0.6671, 0.1653, 0.0564], ["Ga", 0.8327, 0.4975, 0.0574], ["Ga", 0.0029, 0.8362, 0.0561], ["Ga", 0.9983, 0.3329, 0.056], ["N", 0.0, 0.5, 0.0702], ["N", 0.1667, 0.8333, 0.0702], ["N", 0.0, 0.0, 0.0702], ["N", 0.1667, 0.3333, 0.0702], ["N", 0.3333, 0.6667, 0.0702], ["N", 0.3333, 0.1667, 0.0702], ["N", 0.5, 0.5, 0.0702], ["N", 0.6667, 0.8333, 0.0702], ["N", 0.5, 0.0, 0.0702], ["N", 0.6667, 0.3333, 0.0702], ["N", 0.8333, 0.6667, 0.0702], ["N", 0.8333, 0.1667, 0.0702], ["Ga", 0.0, 0.5, 0.1126], ["Ga", 0.1667, 0.8333, 0.1126], ["Ga", 0.0, 0.0, 0.1126], ["Ga", 0.1667, 0.3333, 0.1126], ["Ga", 0.3333, 0.6667, 0.1126], ["Ga", 0.3333, 0.1667, 0.1126], ["Ga", 0.5, 0.5, 0.1126], ["Ga", 0.6667, 0.8333, 0.1126], ["Ga", 0.5, 0.0, 0.1126], ["Ga", 0.6667, 0.3333, 0.1126], ["Ga", 0.8333, 0.6667, 0.1126], ["Ga", 0.8333, 0.1667, 0.1126], ["N", 0.1667, 0.6667, 0.1265], ["N", 0.3333, 1.0, 0.1265], ["N", 0.1667, 0.1667, 0.1265], ["N", 0.3333, 0.5, 0.1265], ["N", 0.5, 0.8333, 0.1265], ["N", 0.5, 0.3333, 0.1265], ["N", 0.6667, 0.6667, 0.1265], ["N", 0.8333, 1.0, 0.1265], ["N", 0.6667, 0.1667, 0.1265], ["N", 0.8333, 0.5, 0.1265], ["N", 0.0, 0.8333, 0.1265], ["N", 1.0, 0.3333, 0.1265], ["Ga", 0.1667, 0.6667, 0.1689], ["Ga", 0.3333, 1.0, 0.1689], ["Ga", 0.1667, 0.1667, 0.1689], ["Ga", 0.3333, 0.5, 0.1689], ["Ga", 0.5, 0.8333, 0.1689], ["Ga", 0.5, 0.3333, 0.1689], ["Ga", 0.6667, 0.6667, 0.1689], ["Ga", 0.8333, 1.0, 0.1689], ["Ga", 0.6667, 0.1667, 0.1689], ["Ga", 0.8333, 0.5, 0.1689], ["Ga", 0.0, 0.8333, 0.1689], ["Ga", 1.0, 0.3333, 0.1689], ["N", 0.0, 0.5, 0.1828], ["N", 0.1667, 0.8333, 0.1828], ["N", 0.0, 0.0, 0.1828], ["N", 0.1667, 0.3333, 0.1828], ["N", 0.3333, 0.6667, 0.1828], ["N", 0.3333, 0.1667, 0.1828], ["N", 0.5, 0.5, 0.1828], ["N", 0.6667, 0.8333, 0.1828], ["N", 0.5, 0.0, 0.1828], ["N", 0.6667, 0.3333, 0.1828], ["N", 0.8333, 0.6667, 0.1828], ["N", 0.8333, 0.1667, 0.1828], ["Ga", 0.0, 0.5, 0.2252], ["Ga", 0.1667, 0.8333, 0.2252], ["Ga", 0.0, 0.0, 0.2252], ["Ga", 0.1667, 0.3333, 0.2252], ["Ga", 0.3333, 0.6667, 0.2252], ["Ga", 0.3333, 0.1667, 0.2252], ["Ga", 0.5, 0.5, 0.2252], ["Ga", 0.6667, 0.8333, 0.2252], ["Ga", 0.5, 0.0, 0.2252], ["Ga", 0.6667, 0.3333, 0.2252], ["Ga", 0.8333, 0.6667, 0.2252], ["Ga", 0.8333, 0.1667, 0.2252], ["N", 0.1667, 0.6667, 0.2391], ["N", 0.3333, 1.0, 0.2391], ["N", 0.1667, 0.1667, 0.2391], ["N", 0.3333, 0.5, 0.2391], ["N", 0.5, 0.8333, 0.2391], ["N", 0.5, 0.3333, 0.2391], ["N", 0.6667, 0.6667, 0.2391], ["N", 0.8333, 1.0, 0.2391], ["N", 0.6667, 0.1667, 0.2391], ["N", 0.8333, 0.5, 0.2391], ["N", 0.0, 0.8333, 0.2391], ["N", 1.0, 0.3333, 0.2391], ["H", 0.3333, 1.0, 0.2612], ["H", 0.1667, 0.1667, 0.2612], ["H", 0.3333, 0.5, 0.2612], ["H", 0.5, 0.8333, 0.2612], ["H", 0.6667, 0.6667, 0.2612], ["H", 0.6667, 0.1667, 0.2612], ["H", 0.8333, 0.5, 0.2612], ["H", 0.0, 0.8333, 0.2612], ["H", 1.0, 0.3333, 0.2612], ["Dy", 0.411, 0.7289, 0.7436], ["O", 0.3752, 0.8545, 0.8734], ["O", 0.7132, 0.8353, 0.9633], ["O", 0.066, 0.3531, 0.8001], ["O", 0.9087, 0.5893, 0.8812], ["O", 0.4213, 0.5921, 0.8992], ["O", 0.5909, 0.8884, 0.9173], ["Ho", 0.8262, 0.2655, 0.7957], ["Ho", 0.0761, 0.9236, 0.6659], ["Dy", 0.042, 0.229, 0.6809], ["Dy", 0.1052, 0.9316, 0.8157], ["O", 0.5946, 0.6414, 0.8495], ["Ho", 0.6963, 0.5998, 0.6717], ["O", 0.3706, 0.6441, 0.9579], ["O", 0.7293, 0.1935, 0.7439], ["O", 0.7648, 0.2737, 0.9075], ["O", 0.9815, 0.0346, 0.6485], ["Ho", 0.4514, 0.9338, 0.8062], ["O", 0.8248, 0.515, 0.6925], ["Ho", 0.2084, 0.0387, 0.9327], ["Ho", 0.801, 0.7147, 0.8724], ["O", 0.28, 0.3164, 0.6987], ["O", 0.6648, 0.7772, 0.6482], ["O", 0.5797, 0.325, 0.7175], ["Dy", 0.4933, 0.4493, 0.741], ["O", 0.1661, 0.8387, 0.9557], ["O", 0.3866, 0.242, 0.7688], ["Dy", 0.8367, 0.4094, 0.731], ["O", 0.3385, 0.6871, 0.651], ["O", 0.8341, 0.7653, 0.9202], ["O", 0.438, 0.0927, 0.9173], ["O", 0.327, 0.0187, 0.8257], ["O", 0.6212, 0.3342, 0.6477], ["O", 0.1835, 0.8172, 0.6491], ["O", 0.5342, 0.2799, 0.8582], ["O", 0.4895, 0.4733, 0.6486], ["O", 0.1389, 0.6252, 0.9144], ["Ho", 0.981, 0.6784, 0.9295], ["Ho", 0.5011, 0.1356, 0.7453], ["Dy", 0.8315, 0.9888, 0.829], ["O", 0.9421, 0.5061, 0.7711], ["O", 0.0296, 0.7929, 0.7026], ["Ho", 0.9586, 0.3578, 0.9336], ["O", 0.3817, 0.9125, 0.7594], ["Dy", 0.381, 0.8807, 0.6779], ["O", 0.3537, 0.707, 0.7942], ["O", 0.5966, 0.878, 0.8272], ["O", 0.85, 0.2256, 0.8434], ["O", 0.3255, 0.2702, 0.904], ["Dy", 0.1366, 0.5729, 0.8021], ["Ho", 0.4178, 0.2464, 0.6787], ["O", 0.608, 0.7923, 0.7643], ["Ho", 0.2713, 0.4141, 0.9285], ["Ho", 0.0708, 0.3078, 0.8525], ["O", 0.5569, 0.9024, 0.7084], ["Dy", 0.3667, 0.0534, 0.8728], ["O", 0.9514, 0.5201, 0.961], ["O", 0.652, 0.2858, 0.9621], ["O", 0.0816, 0.1236, 0.8257], ["O", 0.0239, 0.0161, 0.9563], ["Ho", 0.5319, 0.3121, 0.8094], ["O", 0.4592, 0.9463, 0.9646], ["O", 0.5009, 0.481, 0.9593], ["Dy", 0.1405, 0.6934, 0.869], ["O", 0.627, 0.5088, 0.9017], ["Ho", 0.7163, 0.9618, 0.671], ["O", 0.1516, 0.9068, 0.8903], ["Ho", 0.3585, 0.5234, 0.6738], ["O", 0.2362, 0.7094, 0.7119], ["O", 0.5421, 0.5967, 0.7048], ["O", 0.958, 0.474, 0.6439], ["Ho", 0.3455, 0.7906, 0.9311], ["O", 0.0701, 0.7111, 0.8237], ["Dy", 0.5935, 0.666, 0.9335], ["O", 0.1242, 0.3563, 0.9622], ["O", 0.873, 0.806, 0.826], ["O", 0.5523, 0.0127, 0.6495], ["O", 0.1761, 0.3688, 0.6476], ["O", 0.1589, 0.5283, 0.8476], ["Ho", 0.0476, 0.6233, 0.6783], ["O", 0.8456, 0.1718, 0.6493], ["Ho", 0.6247, 0.096, 0.9368], ["Ho", 0.7863, 0.3164, 0.6667], ["O", 0.3384, 0.0347, 0.7059], ["O", 0.0791, 0.3157, 0.9006], ["O", 0.8763, 0.0412, 0.7054], ["O", 0.8318, 0.0753, 0.7865], ["O", 0.3379, 0.1995, 0.962], ["Ho", 0.5457, 0.8021, 0.8724], ["O", 0.2791, 0.1099, 0.6468], ["O", 0.9664, 0.3745, 0.6998], ["O", 0.8911, 0.7125, 0.6474], ["O", 0.3511, 0.5002, 0.7638], ["O", 0.5845, 0.1568, 0.7928], ["Ho", 0.8616, 0.6314, 0.7958], ["O", 0.3761, 0.3966, 0.8229], ["O", 0.0453, 0.8384, 0.7735], ["O", 0.6327, 0.5291, 0.7814], ["Dy", 0.7469, 0.9976, 0.744], ["Ho", 0.2227, 0.2957, 0.7893], ["Dy", 0.4561, 0.4372, 0.8701], ["O", 0.791, 0.9155, 0.8769], ["Dy", 0.5226, 0.6475, 0.8025], ["O", 0.7658, 0.4263, 0.8197], ["Ho", 0.8443, 0.9699, 0.9282], ["Dy", 0.7662, 0.3654, 0.8663], ["O", 0.8299, 0.1473, 0.9573], ["Ho", 0.1759, 0.8577, 0.7367], ["Dy", 0.5246, 0.3222, 0.9322]]}, "structure_after_r2scan": {"lattice_angstrom": [[9.567, 5.524, 0.0], [-9.567, 5.524, 0.0], [0.0, 0.0, 46.128]], "sites_fractional": [["Ga", 0.9973, 0.4976, 0.6057], ["Ga", 0.1753, 0.8325, 0.6082], ["Ga", 0.9974, 0.0127, 0.6086], ["Ga", 0.1698, 0.3409, 0.6085], ["Ga", 0.3348, 0.671, 0.6108], ["Ga", 0.3248, 0.1579, 0.6086], ["Ga", 0.4977, 0.4947, 0.6077], ["Ga", 0.6643, 0.8199, 0.6091], ["Ga", 0.5125, 0.0045, 0.6095], ["Ga", 0.6589, 0.3382, 0.608], ["Ga", 0.8479, 0.6772, 0.6083], ["Ga", 0.837, 0.1693, 0.6085], ["N", 0.1677, 0.6647, 0.5942], ["N", 0.3416, 0.9991, 0.595], ["N", 0.1666, 0.1722, 0.5943], ["N", 0.3378, 0.5074, 0.5948], ["N", 0.5033, 0.8331, 0.5954], ["N", 0.4902, 0.3263, 0.5938], ["N", 0.6704, 0.6596, 0.5944], ["N", 0.8254, 0.9965, 0.5948], ["N", 0.6722, 0.1755, 0.5952], ["N", 0.8306, 0.5028, 0.5939], ["N", 0.0123, 0.8476, 0.5952], ["N", 0.0009, 0.3322, 0.5935], ["Ga", 0.1677, 0.6667, 0.552], ["Ga", 0.335, 0.0, 0.5525], ["Ga", 0.1668, 0.1677, 0.5522], ["Ga", 0.3339, 0.5015, 0.5525], ["Ga", 0.5002, 0.833, 0.5528], ["Ga", 0.4984, 0.3322, 0.5518], ["Ga", 0.6672, 0.6656, 0.5522], ["Ga", 0.8319, 0.9993, 0.5523], ["Ga", 0.6674, 0.1679, 0.5525], ["Ga", 0.8323, 0.5004, 0.5519], ["Ga", 0.0022, 0.8359, 0.5524], ["Ga", 0.0002, 0.3326, 0.5517], ["N", 0.0, 0.5, 0.5381], ["N", 0.1667, 0.8333, 0.5381], ["N", 0.0, 0.0, 0.5381], ["N", 0.1667, 0.3333, 0.5381], ["N", 0.3333, 0.6667, 0.5381], ["N", 0.3333, 0.1667, 0.5381], ["N", 0.5, 0.5, 0.5381], ["N", 0.6667, 0.8333, 0.5381], ["N", 0.5, 0.0, 0.5381], ["N", 0.6667, 0.3333, 0.5381], ["N", 0.8333, 0.6667, 0.5381], ["N", 0.8333, 0.1667, 0.5381], ["Ga", 0.0, 0.5, 0.4956], ["Ga", 0.1667, 0.8333, 0.4956], ["Ga", 0.0, 0.0, 0.4956], ["Ga", 0.1667, 0.3333, 0.4956], ["Ga", 0.3333, 0.6667, 0.4956], ["Ga", 0.3333, 0.1667, 0.4956], ["Ga", 0.5, 0.5, 0.4956], ["Ga", 0.6667, 0.8333, 0.4956], ["Ga", 0.5, 0.0, 0.4956], ["Ga", 0.6667, 0.3333, 0.4956], ["Ga", 0.8333, 0.6667, 0.4956], ["Ga", 0.8333, 0.1667, 0.4956], ["N", 0.1667, 0.6667, 0.4818], ["N", 0.3333, 1.0, 0.4818], ["N", 0.1667, 0.1667, 0.4818], ["N", 0.3333, 0.5, 0.4818], ["N", 0.5, 0.8333, 0.4818], ["N", 0.5, 0.3333, 0.4818], ["N", 0.6667, 0.6667, 0.4818], ["N", 0.8333, 1.0, 0.4818], ["N", 0.6667, 0.1667, 0.4818], ["N", 0.8333, 0.5, 0.4818], ["N", 0.0, 0.8333, 0.4818], ["N", 1.0, 0.3333, 0.4818], ["Ga", 0.1667, 0.6667, 0.4393], ["Ga", 0.3333, 1.0, 0.4393], ["Ga", 0.1667, 0.1667, 0.4393], ["Ga", 0.3333, 0.5, 0.4393], ["Ga", 0.5, 0.8333, 0.4393], ["Ga", 0.5, 0.3333, 0.4393], ["Ga", 0.6667, 0.6667, 0.4393], ["Ga", 0.8333, 1.0, 0.4393], ["Ga", 0.6667, 0.1667, 0.4393], ["Ga", 0.8333, 0.5, 0.4393], ["Ga", 0.0, 0.8333, 0.4393], ["Ga", 1.0, 0.3333, 0.4393], ["N", 0.0, 0.5, 0.4255], ["N", 0.1667, 0.8333, 0.4255], ["N", 0.0, 0.0, 0.4255], ["N", 0.1667, 0.3333, 0.4255], ["N", 0.3333, 0.6667, 0.4255], ["N", 0.3333, 0.1667, 0.4255], ["N", 0.5, 0.5, 0.4255], ["N", 0.6667, 0.8333, 0.4255], ["N", 0.5, 0.0, 0.4255], ["N", 0.6667, 0.3333, 0.4255], ["N", 0.8333, 0.6667, 0.4255], ["N", 0.8333, 0.1667, 0.4255], ["Ga", 0.0, 0.5, 0.383], ["Ga", 0.1667, 0.8333, 0.383], ["Ga", 0.0, 0.0, 0.383], ["Ga", 0.1667, 0.3333, 0.383], ["Ga", 0.3333, 0.6667, 0.383], ["Ga", 0.3333, 0.1667, 0.383], ["Ga", 0.5, 0.5, 0.383], ["Ga", 0.6667, 0.8333, 0.383], ["Ga", 0.5, 0.0, 0.383], ["Ga", 0.6667, 0.3333, 0.383], ["Ga", 0.8333, 0.6667, 0.383], ["Ga", 0.8333, 0.1667, 0.383], ["N", 0.1667, 0.6667, 0.3692], ["N", 0.3333, 1.0, 0.3692], ["N", 0.1667, 0.1667, 0.3692], ["N", 0.3333, 0.5, 0.3692], ["N", 0.5, 0.8333, 0.3692], ["N", 0.5, 0.3333, 0.3692], ["N", 0.6667, 0.6667, 0.3692], ["N", 0.8333, 1.0, 0.3692], ["N", 0.6667, 0.1667, 0.3692], ["N", 0.8333, 0.5, 0.3692], ["N", 0.0, 0.8333, 0.3692], ["N", 1.0, 0.3333, 0.3692], ["H", 0.3333, 1.0, 0.3471], ["H", 0.1667, 0.1667, 0.3471], ["H", 0.3333, 0.5, 0.3471], ["H", 0.5, 0.8333, 0.3471], ["H", 0.6667, 0.6667, 0.3471], ["H", 0.6667, 0.1667, 0.3471], ["H", 0.8333, 0.5, 0.3471], ["H", 0.0, 0.8333, 0.3471], ["H", 1.0, 0.3333, 0.3471], ["Ga", 0.996, 0.5049, 0.9989], ["Ga", 0.171, 0.8362, 0.9964], ["Ga", 0.0018, 0.0047, 0.9966], ["Ga", 0.1585, 0.3346, 0.9989], ["Ga", 0.3405, 0.6624, 0.9967], ["Ga", 0.3332, 0.1706, 0.0011], ["Ga", 0.4963, 0.4929, 0.0002], ["Ga", 0.6708, 0.8363, 0.0011], ["Ga", 0.493, 0.9918, 0.0021], ["Ga", 0.6631, 0.3249, 0.0003], ["Ga", 0.8301, 0.6651, 0.0075], ["Ga", 0.8318, 0.1635, 0.9985], ["N", 0.1714, 0.6688, 0.0109], ["N", 0.3279, 0.9995, 0.0142], ["N", 0.163, 0.1691, 0.0133], ["N", 0.3311, 0.4956, 0.0133], ["N", 0.5002, 0.8268, 0.0144], ["N", 0.5021, 0.3326, 0.015], ["N", 0.6621, 0.6632, 0.0146], ["N", 0.8389, 0.0031, 0.0138], ["N", 0.6647, 0.159, 0.0141], ["N", 0.8281, 0.4968, 0.0149], ["N", 0.0012, 0.8344, 0.0117], ["N", 0.9918, 0.3355, 0.0134], ["Ga", 0.1684, 0.6674, 0.0546], ["Ga", 0.3323, 0.0, 0.0562], ["Ga", 0.1658, 0.1675, 0.0556], ["Ga", 0.3325, 0.4995, 0.0556], ["Ga", 0.4994, 0.8316, 0.0562], ["Ga", 0.5005, 0.3334, 0.0566], ["Ga", 0.664, 0.666, 0.0572], ["Ga", 0.835, 0.0016, 0.0558], ["Ga", 0.6671, 0.1654, 0.0561], ["Ga", 0.8326, 0.4975, 0.0571], ["Ga", 0.003, 0.8364, 0.0559], ["Ga", 0.9985, 0.3332, 0.0557], ["N", 0.0, 0.5, 0.0702], ["N", 0.1667, 0.8333, 0.0702], ["N", 0.0, 0.0, 0.0702], ["N", 0.1667, 0.3333, 0.0702], ["N", 0.3333, 0.6667, 0.0702], ["N", 0.3333, 0.1667, 0.0702], ["N", 0.5, 0.5, 0.0702], ["N", 0.6667, 0.8333, 0.0702], ["N", 0.5, 0.0, 0.0702], ["N", 0.6667, 0.3333, 0.0702], ["N", 0.8333, 0.6667, 0.0702], ["N", 0.8333, 0.1667, 0.0702], ["Ga", 0.0, 0.5, 0.1126], ["Ga", 0.1667, 0.8333, 0.1126], ["Ga", 0.0, 0.0, 0.1126], ["Ga", 0.1667, 0.3333, 0.1126], ["Ga", 0.3333, 0.6667, 0.1126], ["Ga", 0.3333, 0.1667, 0.1126], ["Ga", 0.5, 0.5, 0.1126], ["Ga", 0.6667, 0.8333, 0.1126], ["Ga", 0.5, 0.0, 0.1126], ["Ga", 0.6667, 0.3333, 0.1126], ["Ga", 0.8333, 0.6667, 0.1126], ["Ga", 0.8333, 0.1667, 0.1126], ["N", 0.1667, 0.6667, 0.1265], ["N", 0.3333, 1.0, 0.1265], ["N", 0.1667, 0.1667, 0.1265], ["N", 0.3333, 0.5, 0.1265], ["N", 0.5, 0.8333, 0.1265], ["N", 0.5, 0.3333, 0.1265], ["N", 0.6667, 0.6667, 0.1265], ["N", 0.8333, 1.0, 0.1265], ["N", 0.6667, 0.1667, 0.1265], ["N", 0.8333, 0.5, 0.1265], ["N", 0.0, 0.8333, 0.1265], ["N", 1.0, 0.3333, 0.1265], ["Ga", 0.1667, 0.6667, 0.1689], ["Ga", 0.3333, 1.0, 0.1689], ["Ga", 0.1667, 0.1667, 0.1689], ["Ga", 0.3333, 0.5, 0.1689], ["Ga", 0.5, 0.8333, 0.1689], ["Ga", 0.5, 0.3333, 0.1689], ["Ga", 0.6667, 0.6667, 0.1689], ["Ga", 0.8333, 1.0, 0.1689], ["Ga", 0.6667, 0.1667, 0.1689], ["Ga", 0.8333, 0.5, 0.1689], ["Ga", 0.0, 0.8333, 0.1689], ["Ga", 1.0, 0.3333, 0.1689], ["N", 0.0, 0.5, 0.1828], ["N", 0.1667, 0.8333, 0.1828], ["N", 0.0, 0.0, 0.1828], ["N", 0.1667, 0.3333, 0.1828], ["N", 0.3333, 0.6667, 0.1828], ["N", 0.3333, 0.1667, 0.1828], ["N", 0.5, 0.5, 0.1828], ["N", 0.6667, 0.8333, 0.1828], ["N", 0.5, 0.0, 0.1828], ["N", 0.6667, 0.3333, 0.1828], ["N", 0.8333, 0.6667, 0.1828], ["N", 0.8333, 0.1667, 0.1828], ["Ga", 0.0, 0.5, 0.2252], ["Ga", 0.1667, 0.8333, 0.2252], ["Ga", 0.0, 0.0, 0.2252], ["Ga", 0.1667, 0.3333, 0.2252], ["Ga", 0.3333, 0.6667, 0.2252], ["Ga", 0.3333, 0.1667, 0.2252], ["Ga", 0.5, 0.5, 0.2252], ["Ga", 0.6667, 0.8333, 0.2252], ["Ga", 0.5, 0.0, 0.2252], ["Ga", 0.6667, 0.3333, 0.2252], ["Ga", 0.8333, 0.6667, 0.2252], ["Ga", 0.8333, 0.1667, 0.2252], ["N", 0.1667, 0.6667, 0.2391], ["N", 0.3333, 1.0, 0.2391], ["N", 0.1667, 0.1667, 0.2391], ["N", 0.3333, 0.5, 0.2391], ["N", 0.5, 0.8333, 0.2391], ["N", 0.5, 0.3333, 0.2391], ["N", 0.6667, 0.6667, 0.2391], ["N", 0.8333, 1.0, 0.2391], ["N", 0.6667, 0.1667, 0.2391], ["N", 0.8333, 0.5, 0.2391], ["N", 0.0, 0.8333, 0.2391], ["N", 1.0, 0.3333, 0.2391], ["H", 0.3333, 1.0, 0.2612], ["H", 0.1667, 0.1667, 0.2612], ["H", 0.3333, 0.5, 0.2612], ["H", 0.5, 0.8333, 0.2612], ["H", 0.6667, 0.6667, 0.2612], ["H", 0.6667, 0.1667, 0.2612], ["H", 0.8333, 0.5, 0.2612], ["H", 0.0, 0.8333, 0.2612], ["H", 1.0, 0.3333, 0.2612], ["Dy", 0.4134, 0.7347, 0.7437], ["O", 0.3805, 0.8582, 0.8777], ["O", 0.7153, 0.8353, 0.9634], ["O", 0.0703, 0.3631, 0.8005], ["O", 0.9156, 0.6002, 0.8822], ["O", 0.4306, 0.6077, 0.8984], ["O", 0.6011, 0.8997, 0.9177], ["Ho", 0.8292, 0.2783, 0.7964], ["Ho", 0.0759, 0.9228, 0.6645], ["Dy", 0.0456, 0.2316, 0.681], ["Dy", 0.1109, 0.9377, 0.8153], ["O", 0.6028, 0.6513, 0.85], ["Ho", 0.6954, 0.5938, 0.6709], ["O", 0.3705, 0.6499, 0.9568], ["O", 0.7255, 0.1988, 0.743], ["O", 0.7664, 0.2768, 0.9069], ["O", 0.983, 0.0378, 0.6486], ["Ho", 0.4654, 0.9461, 0.8041], ["O", 0.8319, 0.5223, 0.6926], ["Ho", 0.2078, 0.0463, 0.9324], ["Ho", 0.8073, 0.7249, 0.8723], ["O", 0.2788, 0.3168, 0.698], ["O", 0.667, 0.7791, 0.6485], ["O", 0.5829, 0.3356, 0.7179], ["Dy", 0.5038, 0.463, 0.7418], ["O", 0.1684, 0.8475, 0.9551], ["O", 0.3925, 0.2551, 0.7695], ["Dy", 0.84, 0.4144, 0.731], ["O", 0.3398, 0.6877, 0.6515], ["O", 0.8378, 0.7714, 0.9198], ["O", 0.4391, 0.1026, 0.917], ["O", 0.3273, 0.0013, 0.826], ["O", 0.6308, 0.3461, 0.6486], ["O", 0.1855, 0.8181, 0.649], ["O", 0.5331, 0.2868, 0.8576], ["O", 0.4884, 0.473, 0.6482], ["O", 0.1457, 0.6343, 0.9145], ["Ho", 0.9869, 0.6847, 0.9293], ["Ho", 0.5038, 0.15, 0.7461], ["Dy", 0.8365, 0.997, 0.8285], ["O", 0.9388, 0.5077, 0.7721], ["O", 0.0404, 0.8041, 0.7023], ["Ho", 0.9536, 0.359, 0.9339], ["O", 0.3948, 0.9252, 0.7583], ["Dy", 0.3855, 0.885, 0.6778], ["O", 0.3569, 0.7173, 0.7937], ["O", 0.599, 0.8836, 0.8275], ["O", 0.8534, 0.2408, 0.8431], ["O", 0.3264, 0.2916, 0.9056], ["Dy", 0.1389, 0.5839, 0.8019], ["Ho", 0.4199, 0.2502, 0.6796], ["O", 0.6109, 0.8009, 0.7645], ["Ho", 0.2655, 0.4358, 0.9256], ["Ho", 0.0709, 0.3186, 0.8513], ["O", 0.5597, 0.9017, 0.7075], ["Dy", 0.3717, 0.0541, 0.8724], ["O", 0.954, 0.5261, 0.9606], ["O", 0.6558, 0.2927, 0.9615], ["O", 0.086, 0.1335, 0.8247], ["O", 0.0238, 0.0206, 0.9563], ["Ho", 0.5419, 0.3314, 0.8095], ["O", 0.4634, 0.9534, 0.964], ["O", 0.5086, 0.4888, 0.9601], ["Dy", 0.1458, 0.7026, 0.8691], ["O", 0.6324, 0.5142, 0.9011], ["Ho", 0.7198, 0.9649, 0.6708], ["O", 0.1581, 0.9184, 0.8895], ["Ho", 0.361, 0.5235, 0.6734], ["O", 0.2383, 0.7185, 0.7127], ["O", 0.5453, 0.595, 0.7036], ["O", 0.9673, 0.4823, 0.6444], ["Ho", 0.3528, 0.8011, 0.9302], ["O", 0.0642, 0.7137, 0.8242], ["Dy", 0.5972, 0.6684, 0.9332], ["O", 0.1255, 0.3596, 0.9611], ["O", 0.8789, 0.8174, 0.8255], ["O", 0.555, 0.0117, 0.6491], ["O", 0.1787, 0.3714, 0.6474], ["O", 0.1629, 0.5391, 0.8469], ["Ho", 0.0544, 0.6308, 0.6792], ["O", 0.8469, 0.1756, 0.6495], ["Ho", 0.6255, 0.1043, 0.9361], ["Ho", 0.7981, 0.3269, 0.6668], ["O", 0.3492, 0.0461, 0.7065], ["O", 0.0772, 0.3351, 0.8992], ["O", 0.8763, 0.0469, 0.7055], ["O", 0.8248, 0.0851, 0.7868], ["O", 0.341, 0.1962, 0.9623], ["Ho", 0.5546, 0.8124, 0.873], ["O", 0.2841, 0.1116, 0.6475], ["O", 0.9712, 0.38, 0.7002], ["O", 0.8918, 0.7151, 0.6476], ["O", 0.3563, 0.5097, 0.7639], ["O", 0.5895, 0.1738, 0.793], ["Ho", 0.8665, 0.6403, 0.796], ["O", 0.3832, 0.4106, 0.8225], ["O", 0.0564, 0.8447, 0.7732], ["O", 0.6382, 0.5407, 0.7821], ["Dy", 0.7449, 0.0059, 0.7434], ["Ho", 0.2309, 0.3094, 0.7896], ["Dy", 0.4603, 0.4461, 0.8702], ["O", 0.7964, 0.9235, 0.8767], ["Dy", 0.5257, 0.6578, 0.8031], ["O", 0.7689, 0.4407, 0.8206], ["Ho", 0.8418, 0.9716, 0.9286], ["Dy", 0.7666, 0.3782, 0.8672], ["O", 0.8288, 0.1509, 0.9571], ["Ho", 0.1872, 0.8706, 0.7358], ["Dy", 0.521, 0.3282, 0.9327]]}, "definitions": "The barrier for holes is the channel's valence edge less the insulator's, and that for electrons is the insulator's conduction edge less the channel's. By our own rule, the glass's valence edge passes over one filled level for every 20 anions, which in oxides usually puts it 0.2 to 0.7 eV under the highest, and with nitrogen can put it further. Its conduction edge passes over up to as many empty levels that are spread over fewer than ten atoms.", "run_times": ["r²SCAN and HSE06 on the channel's crystal in our DFT code (4 atoms): 11 s on 16 vCPUs (Intel Xeon).", "melt, quench and vibrations of the glass with PET-MAD, 6 runs (100 atoms): 1,720 to 2,027 s each on 4 vCPUs (AMD EPYC).", "r²SCAN relaxation of the glass in our DFT code, 6 runs (100 atoms): 150 to 408 s each on 16 vCPUs (Intel Xeon).", "levels of the glass in our DFT code, once with HSE06 and twice with dielectric-dependent PBE0, 6 runs (100 atoms): 287 to 446 s each on 16 vCPUs (Intel Xeon).", "melt and quench of the insulator on the channel with PET-MAD, 10 runs (277 atoms): 789 to 1,380 s each on 16 vCPUs (AMD EPYC, Intel Xeon).", "r²SCAN relaxation of the stack in our DFT code, 10 runs (367 atoms): 320 to 744 s each on 16 vCPUs (AMD EPYC, Intel Xeon)."]}